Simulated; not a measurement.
{"formula": "La4Si2O7Se3", "space_group": "I4_1/amd", "property": "dielectric response", "method": {"name": "r²SCAN perturbation theory, at 0 K", "program": "dft", "known_error": "In our tests against measurements, in r²SCAN, electronic permittivities of main-group and closed-shell compounds were typically 4% too high (65 crystals), and static ones under 20 were 4% off (85, mostly measured at room temperature)."}, "notes": ["The indices and the reflectance, at normal incidence, hold well below the gap and above the vibrations, and the polarisability is by Clausius and Mossotti's relation. A single permittivity is a mean over directions, and the single index and the reflectance follow from the mean electronic permittivity. The principal indices are listed lowest first, and the birefringence is their spread.", "Tensors have x along a and y in the plane of a and b, and a Born tensor is that of the atom at its site's listed position, with a row for each direction of the field. An element's sites are numbered in the structure's order.", "The listed frequencies are harmonic, at Γ and transverse, with each degenerate set given once. Stability away from Γ wasn't calculated.", "The remaining notes are on the crystal's structure and ground state.", "The gap in r²SCAN is typically 20 to 30% too narrow, by our tests."], "values": {"static_permittivity": 17.9, "electronic_permittivity": 5.16, "ionic_permittivity": 12.8, "refractive_index": 2.27, "principal_refractive_indices": [2.255, 2.281, 2.281], "birefringence": 0.025, "reflectance_below_the_gap": 0.151, "electronic_polarisability_Å3_per_formula_unit": 38.7, "static_permittivity_tensor": [[18.1, 0, 0], [0, 18.1, 0], [0, 0, 17.6]], "electronic_permittivity_tensor": [[5.2, 0, 0], [0, 5.2, 0], [0, 0, 5.09]], "born_charges_e": [{"site": "La1", "mean": 4.16, "tensor": [[4.16, 0.42, 0.29], [0.42, 4.16, -0.29], [0.29, -0.29, 4.18]]}, {"site": "La2", "mean": 4.22, "tensor": [[4.12, 0, 0], [0, 3.99, 0.18], [0, 0.12, 4.56]]}, {"site": "Si", "mean": 3.54, "tensor": [[4.09, 0, 0], [0, 3.41, -0.28], [0, -0.62, 3.13]]}, {"site": "O1", "mean": -2.08, "tensor": [[-1.8, 0, 0], [0, -2.99, 0], [0, 0, -1.45]]}, {"site": "O2", "mean": -2.46, "tensor": [[-2.53, 0, 0], [0, -2.06, 0.17], [0, 0.35, -2.79]]}, {"site": "O3", "mean": -2.4, "tensor": [[-2.82, -0.05, 0.24], [0.1, -1.99, 0.02], [0.2, 0.01, -2.39]]}, {"site": "Se1", "mean": -2.4, "tensor": [[-3.03, 0, 0], [0, -3.03, 0], [0, 0, -1.15]]}, {"site": "Se2", "mean": -2.49, "tensor": [[-3.25, 0, 0], [0, -3.25, 0], [0, 0, -0.97]]}, {"site": "Se3", "mean": -2.41, "tensor": [[-2.4, 0, 0], [0, -1.77, -0.38], [0, -0.31, -3.05]]}], "infrared_active_frequencies_cm-1": [56, 64, 79, 86, 90, 95, 99, 107, 109, 118, 135, 140, 151, 157, 165, 166, 171, 178, 186, 188, 224, 224, 264, 274, 309, 316, 389, 423, 439, 479, 503, 515, 684, 817, 822, 823, 895, 937, 988], "permittivity_that_each_adds": [0.39, 0.32, 2.26, 0.0, 0.95, 0.97, 0.0, 0.01, 0.0, 0.03, 0.38, 0.34, 0.17, 1.8, 1.68, 0.02, 0.1, 0.76, 0.12, 0.19, 0.23, 0.43, 0.0, 0.5, 0.0, 0.01, 0.22, 0.0, 0.03, 0.23, 0.02, 0.1, 0.03, 0.16, 0.06, 0.0, 0.0, 0.19, 0.03], "other_optical_frequencies_cm-1": [36, 46, 73, 73, 74, 80, 83, 84, 86, 88, 89, 90, 92, 95, 98, 98, 98, 101, 105, 112, 119, 120, 122, 131, 132, 136, 137, 144, 145, 151, 152, 153, 155, 158, 161, 163, 165, 165, 167, 169, 171, 175, 177, 183, 188, 189, 204, 206, 210, 214, 214, 242, 246, 247, 251, 252, 254, 257, 258, 265, 268, 270, 321, 323, 328, 330, 338, 346, 361, 382, 398, 414, 422, 426, 438, 484, 495, 506, 507, 508, 512, 519, 527, 536, 685, 694, 702, 823, 823, 828, 843, 859, 896, 897, 899, 912, 915, 921, 922, 939, 992], "highest_polar_longitudinal_frequency_cm-1": 999}, "structure": {"origin_choice": 2, "cell": {"a": 12.307, "c": 14.75}, "sites": [["La", "16g", 0.1719, 0.4219, 0.875], ["La", "16h", 0, 0.0094, 0.3343], ["Si", "16h", 0, 0.1266, 0.0944], ["O", "8e", 0, 0.25, 0.1376], ["O", "16h", 0, 0.0274, 0.1698], ["O", "32i", 0.1155, 0.1098, 0.0421], ["Se", "4a", 0, 0.75, 0.125], ["Se", "4b", 0, 0.25, 0.375], ["Se", "16f", 0.3529, 0, 0]], "relaxed_in": "r²SCAN", "starting_structure": "a calculated one from the Materials Project"}, "ground_state": {"method": "r²SCAN", "program": "dft", "energy_above_hull_meV_per_atom": 0, "magnetic_order": "none"}, "notes_on_the_results": {"notes": ["Of the 12.8 that the ions add to the mean permittivity, 2.26 comes from the vibration at 79 cm⁻¹ (kinetic energy 63% La and 33% Se), 1.80 from that at 157 cm⁻¹ (54% Se, 29% La and 13% O) and 1.68 from that at 165 cm⁻¹ (51% Se, 29% La and 17% O). The lowest vibration that adds 0.1 or more is at 56 cm⁻¹ (87% Se), and adds 0.39. The polar vibrations' mean frequency, weighted by what each adds and taken over inverse squares, is 111 cm⁻¹.", "The lowest optical vibration's kinetic energy is 55% La, 29% Se and 16% O, and the highest one's 79% O and 21% Si.", "The structure's symmetry forbids piezoelectricity."]}, "run_times": {"this_property": ["r²SCAN DFPT Γ-point phonons, permittivity and Born charges with their ground state (64 atoms, 16 k-points, further k-points of its own for the field's response): 5.2 min on 16 vCPUs (AMD EPYC)."]}}